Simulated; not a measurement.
{"material": "amorphous SiO₂/largely crystalline HfO₂ with an oxide layer of 75% Eu and 25% Ga", "family": "dipole layers between amorphous silica and largely crystalline hafnia", "design": {"dopant": "Ga", "codopant": "Eu", "share": 75}, "added_cations_1e14_per_cm2": {"Eu": 5.44, "Ga": 1.81}, "method": "Learned potentials made this structure. NEP89 quenched the two films, and PET-MAD relaxed them, and then, with every mass set to 25 u, melted the middle of the stack at 5000 K, held it at 3200 K for 4.5 ps, cooled it to 1400 K in 9 ps and then to 100 K, and relaxed it. r²SCAN in VASP at 420 eV (PAW, Γ point, dipole correction) then relaxed it for up to 12 steps, towards 0.12 eV/Å. Atoms tagged 0 stayed where the potentials put them, and those tagged 2 moved as one body. A threshold shift is the vacuum step of a blank, which is the same stack with a layer of HfO₂, less this stack's. The learned potential is poor for open 4f shells, so it melted Y in place of Eu, and only the DFT relaxation tells the two apart. There Eu is trivalent, with its 4f electrons held in the core, so their levels are left out of the gap. Our DFT code has no PAW file of Eu, Gd or Yb with 4f in the core, so VASP calculated these cells. The undoped ones are our DFT code's.", "check_against_measurements": "This method missed its check: for six elements, differences between mean shifts were 0.32 V off, where 0.25 was allowed and predicting no change gives 0.44. That supports a large change's direction, and not its size. The other quantities are unchecked. No measured shift was compared for Eu. No measured shift was compared for Ga.", "limits": "There is no silicon channel, gate metal or fixed charge, and the layer was put at the interface by hand. The potentials have no explicit long-range electrostatics. PET-MAD's energies favour large dipoles more than r²SCAN's do, so it probably exaggerates differences between layers. The slab's free faces can set its gap. The melt's height is fixed by an assumed volume for each oxide, which the added thickness mostly repeats.", "note": "This is one small glass. Its step scatters from glass to glass by 0.6 to 1.2 V, depending on the layer, so only the mean of many is a prediction. A state's shares are of its weight inside VASP's PAW spheres, and another division would give other shares.", "zero_of_the_shifts": "The blank only adds HfO₂ to HfO₂, which should shift nothing, yet its vacuum step lies 0.26 ± 0.05 V from that of the stack with no layer, for an unknown cause. So the zero of these shifts is unsure by about that much, and those from the blank were mostly more negative than the measured ones.", "threshold_shift_of_all_cells_V": {"mean": -0.338, "standard_error": 0.074, "cells": 128, "mean_from_the_stack_with_no_layer": -0.073}, "r2SCAN": {"vacuum_step_hafnia_less_silica_eV": -1.155, "slab_gap_eV": 3.324, "highest_filled_state_shares": {"O": 0.96, "Si": 0.02, "Hf": 0.0, "Eu": 0.02, "Ga": 0.0}, "lowest_empty_state_shares": {"O": 0.15, "Si": 0.0, "Hf": 0.76, "Eu": 0.07, "Ga": 0.01}, "threshold_shift_V": -0.24, "largest_force_left_eV_per_angstrom": 0.17, "dopants": {"Eu": {"effective_coordination_number": 5.11, "oxygen_bond_angstrom": 2.3, "share_of_its_oxygens_on_Si": 0.46, "share_of_its_oxygens_on_Hf": 0.57}, "Ga": {"effective_coordination_number": 4.06, "oxygen_bond_angstrom": 1.878, "share_of_its_oxygens_on_Si": 0.33, "share_of_its_oxygens_on_Hf": 0.67}}, "Si_O_Si_bridges": 42, "oxygens_on_one_Si": 12, "O_O_bonds": 0}, "structure_from_the_learned_potentials": {"cell_angstrom": [10.5, 10.5, 29.0], "elements": "O O Si O Si O O O O O Si Si O O O O O O O Si O O Si O O O O O Si O O O O Si O Si O Si O O Si O O O Si O O O Si O Si Si Si Si Si O O O O O O O O O Si Si Si Si O Si O Si O O O Hf O O O O O O O Hf Hf O O O O O Hf Hf O O O O O O Hf Hf O O Hf O Hf O O Hf Hf O Hf Hf O O Hf O Hf O O Hf O O O O O O Hf O Hf O O Hf O O O Hf O Hf Hf O O Hf Hf O O O O O O Eu Eu Eu O Eu O O Eu O O O Ga Ga O Eu", "tags": "11101100100001111100010011001010101110101001101101000000001100000111111121221212111222211121221111211111122112211222122221212222112211121122211211111111111111111111", "positions_angstrom": [[2.41, 4.222, 12.372], [10.05, 4.399, 9.299], [1.476, 0.724, 9.3], [2.556, 7.418, 8.636], [1.372, 0.699, 13.308], [8.329, 2.012, 13.497], [2.048, 0.667, 7.809], [3.734, 3.728, 5.876], [1.458, 9.653, 9.724], [0.396, 8.59, 7.592], [4.088, 7.032, 8.286], [5.14, 9.681, 6.757], [4.251, 5.845, 7.199], [2.836, 1.148, 12.784], [4.923, 0.5, 11.179], [9.266, 3.78, 11.804], [0.136, 7.556, 9.999], [0.477, 5.874, 11.892], [7.866, 5.01, 7.487], [4.957, 4.532, 6.56], [5.914, 10.472, 7.959], [8.353, 10.416, 8.947], [1.022, 4.642, 8.45], [4.654, 8.32, 7.496], [4.559, 2.871, 11.713], [6.47, 9.027, 10.176], [7.579, 8.41, 7.788], [7.849, 2.363, 8.226], [9.249, 2.182, 12.14], [9.134, 9.117, 5.715], [0.174, 1.485, 12.488], [1.551, 3.405, 7.538], [7.41, 4.224, 9.865], [1.189, 8.236, 8.94], [10.134, 7.002, 17.522], [9.967, 7.018, 11.377], [4.256, 8.609, 11.42], [7.139, 3.821, 8.306], [2.817, 6.612, 11.441], [9.204, 5.132, 5.344], [1.898, 5.287, 11.351], [6.347, 9.361, 5.682], [3.873, 10.435, 6.084], [1.968, 4.923, 9.72], [5.548, 9.557, 11.414], [7.524, 7.031, 5.6], [5.298, 6.321, 12.241], [10.472, 1.424, 9.18], [2.306, 0.413, 6.226], [2.543, 1.515, 10.244], [7.704, 5.474, 5.938], [7.001, 9.549, 8.782], [0.225, 5.644, 5.731], [2.143, 3.384, 5.996], [7.676, 8.526, 6.162], [5.615, 3.677, 7.777], [6.231, 4.824, 5.532], [2.024, 1.841, 5.492], [4.822, 6.661, 9.663], [8.504, 1.578, 10.838], [0.423, 7.21, 5.275], [0.58, 5.734, 7.325], [1.295, 9.807, 5.56], [1.266, 4.502, 5.167], [0.193, 8.676, 6.0], [4.325, 7.033, 11.178], [8.882, 4.618, 10.429], [8.824, 1.407, 9.235], [8.618, 6.158, 10.96], [5.478, 0.498, 16.702], [1.743, 8.895, 16.168], [3.694, 1.566, 11.443], [9.207, 6.932, 21.998], [1.708, 1.293, 17.414], [7.457, 9.684, 23.772], [5.71, 8.395, 23.392], [4.067, 0.739, 15.901], [2.212, 4.412, 21.809], [4.272, 4.759, 17.823], [3.961, 2.002, 23.831], [0.023, 8.333, 19.775], [4.012, 5.747, 20.205], [10.352, 9.88, 17.794], [9.214, 3.153, 23.397], [0.459, 0.568, 22.298], [5.715, 4.403, 21.812], [0.463, 2.002, 23.826], [3.604, 4.281, 15.26], [1.606, 4.381, 17.397], [7.176, 0.515, 20.077], [9.208, 8.396, 23.391], [9.289, 6.664, 19.428], [3.955, 9.686, 23.766], [7.459, 7.244, 23.819], [0.416, 0.691, 20.191], [1.304, 6.308, 15.452], [2.661, 9.661, 18.703], [6.706, 4.788, 13.721], [7.459, 5.812, 22.292], [9.303, 10.069, 19.495], [7.439, 6.007, 20.144], [2.455, 6.693, 18.195], [3.121, 5.947, 16.322], [9.11, 4.849, 18.203], [8.047, 3.77, 14.664], [3.956, 7.246, 23.818], [3.959, 4.441, 23.764], [2.236, 0.936, 19.458], [10.236, 0.979, 16.528], [0.455, 9.687, 23.763], [3.958, 5.815, 22.292], [5.678, 5.384, 19.195], [6.641, 3.524, 19.208], [7.463, 2.0, 23.833], [3.96, 0.568, 22.304], [0.461, 4.442, 23.76], [2.298, 4.922, 19.377], [5.713, 9.654, 21.814], [2.21, 6.934, 21.994], [5.714, 3.15, 23.399], [2.212, 1.682, 22.01], [8.868, 1.318, 18.126], [5.709, 6.928, 22.002], [4.42, 7.222, 15.689], [2.207, 9.658, 21.808], [9.212, 4.407, 21.809], [2.212, 3.154, 23.394], [5.712, 1.679, 22.017], [1.285, 8.337, 18.172], [7.006, 3.617, 16.318], [9.21, 1.682, 22.013], [7.461, 0.565, 22.305], [0.518, 5.661, 20.078], [7.167, 8.105, 15.114], [9.171, 5.383, 14.94], [2.208, 8.398, 23.388], [9.626, 3.003, 16.216], [5.74, 1.847, 19.838], [0.458, 5.817, 22.287], [7.464, 4.44, 23.767], [9.203, 9.657, 21.812], [8.161, 3.18, 17.81], [10.417, 5.239, 16.535], [0.46, 7.246, 23.814], [4.166, 0.667, 20.215], [6.686, 0.811, 15.734], [5.91, 7.073, 18.165], [1.221, 9.609, 13.296], [2.89, 2.906, 19.267], [7.661, 10.26, 14.227], [3.385, 2.911, 16.939], [0.3, 8.228, 14.55], [9.572, 10.138, 15.211], [4.432, 4.371, 13.152], [6.496, 9.26, 12.69], [5.294, 1.617, 17.888], [7.221, 6.891, 13.205], [1.334, 1.138, 14.935], [9.402, 7.846, 12.67], [8.026, 8.502, 19.304], [2.425, 0.034, 16.079], [5.918, 7.878, 16.442], [5.638, 9.542, 17.418], [5.972, 8.849, 19.593]]}, "structure_after_r2SCAN": {"cell_angstrom": [10.5, 10.5, 29.0], "elements": "O O Si O Si O O O O O Si Si O O O O O O O Si O O Si O O O O O Si O O O O Si O Si O Si O O Si O O O Si O O O Si O Si Si Si Si Si O O O O O O O O O Si Si Si Si O Si O Si O O O Hf O O O O O O O Hf Hf O O O O O Hf Hf O O O O O O Hf Hf O O Hf O Hf O O Hf Hf O Hf Hf O O Hf O Hf O O Hf O O O O O O Hf O Hf O O Hf O O O Hf O Hf Hf O O Hf Hf O O O O O O Eu Eu Eu O Eu O O Eu O O O Ga Ga O Eu", "tags": "11101100100001111100010011001010101110101001101101000000001100000111111121221212111222211121221111211111122112211222122221212222112211121122211211111111111111111111", "positions_angstrom": [[2.198, 3.933, 12.328], [10.057, 4.366, 9.246], [1.445, 0.712, 9.279], [2.556, 7.418, 8.636], [1.572, 0.668, 13.208], [8.56, 2.061, 13.448], [2.048, 0.667, 7.809], [3.734, 3.728, 5.876], [1.434, 9.648, 9.732], [0.396, 8.59, 7.592], [4.088, 7.032, 8.286], [5.14, 9.681, 6.757], [4.251, 5.845, 7.199], [3.018, 1.179, 12.701], [4.864, 0.44, 10.986], [9.474, 3.799, 11.748], [0.122, 7.51, 9.911], [0.707, 6.131, 11.966], [7.866, 5.01, 7.487], [4.957, 4.532, 6.56], [5.914, 10.472, 7.959], [8.334, 10.417, 9.001], [1.022, 4.642, 8.45], [4.654, 8.32, 7.496], [4.587, 2.91, 11.385], [6.423, 8.974, 10.138], [7.579, 8.41, 7.788], [7.849, 2.363, 8.226], [9.457, 2.202, 12.087], [9.134, 9.117, 5.715], [0.348, 1.444, 12.389], [1.551, 3.405, 7.538], [7.455, 4.23, 9.868], [1.189, 8.236, 8.94], [10.432, 7.076, 17.269], [10.049, 7.077, 11.346], [4.188, 8.494, 11.354], [7.139, 3.821, 8.306], [3.232, 6.102, 11.643], [9.204, 5.132, 5.344], [1.908, 5.156, 11.399], [6.347, 9.361, 5.682], [3.873, 10.435, 6.084], [1.928, 4.984, 9.74], [5.461, 9.509, 11.356], [7.524, 7.031, 5.6], [5.633, 6.348, 12.081], [10.458, 1.411, 9.115], [2.306, 0.413, 6.226], [2.49, 1.539, 10.188], [7.704, 5.474, 5.938], [7.001, 9.549, 8.782], [0.225, 5.644, 5.731], [2.143, 3.384, 5.996], [7.676, 8.526, 6.162], [5.615, 3.677, 7.777], [6.231, 4.824, 5.532], [2.024, 1.841, 5.492], [4.865, 6.599, 9.604], [8.592, 1.617, 10.843], [0.423, 7.21, 5.275], [0.58, 5.734, 7.325], [1.295, 9.807, 5.56], [1.266, 4.502, 5.167], [0.193, 8.676, 6.0], [4.503, 6.942, 11.141], [8.94, 4.601, 10.406], [8.823, 1.412, 9.227], [8.752, 6.115, 11.01], [5.692, 0.514, 16.476], [2.0, 8.812, 15.949], [3.723, 1.583, 11.281], [9.464, 7.044, 21.715], [1.85, 1.459, 17.248], [7.715, 9.797, 23.488], [5.967, 8.508, 23.108], [4.25, 0.727, 15.736], [2.469, 4.524, 21.525], [4.481, 4.831, 17.591], [4.219, 2.114, 23.547], [0.291, 8.424, 19.532], [4.28, 5.842, 19.942], [10.619, 9.946, 17.528], [9.471, 3.266, 23.113], [0.716, 0.68, 22.014], [5.973, 4.516, 21.528], [0.72, 2.114, 23.542], [3.742, 4.387, 15.026], [1.817, 4.503, 17.196], [7.462, 0.564, 19.822], [9.465, 8.509, 23.107], [9.538, 6.758, 19.163], [4.212, 9.799, 23.482], [7.716, 7.357, 23.535], [0.663, 0.777, 19.935], [1.516, 6.278, 15.202], [2.872, 9.877, 18.221], [6.796, 4.659, 13.615], [7.716, 5.925, 22.008], [9.568, 10.158, 19.217], [7.655, 6.142, 19.885], [2.739, 6.799, 17.973], [3.342, 6.045, 16.099], [9.354, 4.972, 17.996], [8.203, 3.784, 14.56], [4.214, 7.359, 23.534], [4.216, 4.554, 23.48], [2.472, 1.08, 19.232], [10.456, 1.048, 16.286], [0.712, 9.8, 23.479], [4.215, 5.928, 22.008], [5.92, 5.38, 18.934], [6.908, 3.549, 19.025], [7.721, 2.112, 23.549], [4.217, 0.68, 22.02], [0.718, 4.555, 23.476], [2.549, 5.023, 19.129], [5.97, 9.767, 21.53], [2.467, 7.047, 21.71], [5.971, 3.263, 23.115], [2.469, 1.795, 21.726], [9.138, 1.392, 17.934], [5.966, 7.041, 21.718], [4.717, 7.202, 15.387], [2.464, 9.77, 21.524], [9.469, 4.52, 21.525], [2.47, 3.266, 23.111], [5.97, 1.792, 21.733], [1.514, 8.382, 17.941], [7.235, 3.65, 16.248], [9.467, 1.795, 21.729], [7.718, 0.678, 22.021], [0.782, 5.78, 19.825], [7.49, 8.175, 15.014], [9.266, 5.465, 14.746], [2.466, 8.511, 23.104], [9.864, 3.116, 16.04], [6.008, 1.854, 19.562], [0.716, 5.93, 22.003], [7.721, 4.553, 23.483], [9.461, 9.77, 21.528], [8.467, 3.26, 17.672], [10.639, 5.28, 16.287], [0.717, 7.359, 23.53], [4.389, 0.746, 19.949], [6.873, 0.837, 15.476], [6.191, 7.031, 17.884], [1.421, 9.584, 13.077], [3.104, 3.007, 19.05], [7.876, 10.27, 13.931], [3.589, 2.954, 16.654], [0.449, 8.235, 14.397], [9.79, 10.199, 15.018], [4.474, 4.413, 12.89], [6.381, 9.272, 12.649], [5.563, 1.652, 17.648], [7.436, 6.813, 13.208], [1.556, 1.066, 14.834], [9.439, 8.005, 12.531], [8.348, 8.564, 18.98], [2.652, -0.023, 16.176], [6.155, 7.917, 16.229], [5.857, 9.562, 17.211], [6.269, 8.777, 19.39]]}, "run_times": ["melt and quench of 2 cells with the learned potential PET-MAD, 64 runs (164 atoms): 2,820 to 4,438 s each on 4 vCPUs (AMD EPYC, Intel Xeon).", "r²SCAN relaxation in VASP, 128 runs (164 atoms): 998 to 4,667 s each on 16 vCPUs (AMD EPYC, Intel Xeon).", "HSE06 single point in VASP, 4 runs (164 atoms): 1,735 to 1,908 s each on 16 vCPUs (AMD EPYC, Intel Xeon)."]}